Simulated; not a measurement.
{"property": "adsorption energy", "adsorbate": "AlMe2(OiPr)", "adsorbate_name": "isopropoxodimethylaluminium", "adsorbate_formula": "C5H13AlO", "surface": "bare Ru(0001)", "series": ["Adsorption of compounds of Al on bare Ru(0001), changing the ligands", "Adsorption of AlMe2(OiPr) on the close-packed faces of bare metals, changing the metal", "Adsorption of AlMe2(OiPr) on the metals, nitrides and oxides that meet in selective deposition, changing the surface", "Adsorption of AlMe2(OiPr) on Ru(0001), changing how the surface is ended"], "definition": "The energy of the slab with one adsorbate, less those of the relaxed clean slab and the free adsorbate, so that a negative one means binding. It has no zero-point, thermal or spin–orbit term.", "method": "Plane-wave PAW DFT, with a dipole correction and Gaussian smearing of 0.2 eV, extrapolated to none. r²SCAN+rVV10 relaxed the slabs at a cutoff of 570 eV with a shifted 2×2 mesh, and their energies are single points with a shifted 3×3 mesh. rev-vdW-DF2 and vdW-DF2 each relaxed the lowest structure and its references again, with no search of its own (so a looser form may be lower in it) and with the slab scaled to its own lattice, at 510 eV (570 for vdW-DF2). The free adsorbate is in a box, at Γ with 0.01 eV of smearing, relaxed from a conformer that the learned potential OrbMol chose. The DFT code's cutoffs are the middle of a smooth edge, and its single points have its search for lower electronic states. The slab's runs have no spin.", "slab": "The slab was cut from the bulk crystal, with 4 atomic layers. The lowest 2 are held at the bulk's places. Its cell has 64 Ru, and one adsorbate on one side, which is 0.99 per nm².", "search": "The learned potential PET-MAD with D3 and another learned potential proposed poses from 240 starts and 48 further moves. DFT took a few steps in 20 trials, and went on to relax 9. The search was for the whole molecule, and didn't look for its reactions, whose products may lie much lower. Starts were put in contact, so a barrier may lie between the gas and a structure here.", "known_errors": "Against 16 measured energies of NH₃ and small organic molecules on Cu, Ag, Au and Pt, r²SCAN+rVV10 failed our check. It missed them by 0.22 eV on average (31% of their mean), always binding too strongly, and changes between like cases by 0.22 eV (42%). The other methods' errors in the energies were 11% in rev-vdW-DF2, 34% in vdW-DF2 and 55% in RPBE (4 cases). None of those adsorbates had Al. Against the RPA on its own structures, on Cu, Ru, Mo and TiN, r²SCAN+rVV10 bound molecules more strongly by 0.42 eV on average (44%, in 38 cases), and atoms and radicals by 0.45 eV (12%, in 17). rev-vdW-DF2 did so by 21% and 13%. In 70 random cases, two searches that were at least as thorough as this one differed by over 0.05 eV in five (by up to 1.2 eV, or about 50%), and in a sixth only one of them found a minimum with the molecule whole. So a lower structure is missed in a few per cent or more. In 25 cases, 1.3 to 2 times the area moved the energy by 0.02 eV on average (1%), and 0.19 at most. On ten metallic faces two more held layers moved CO's and O's energies by 0.06 eV on average (2%), and by 0.13 at most.", "notes": ["The energies count from a single molecule, but its vapour can be largely dimers or larger clusters, from which it would bind less strongly."], "adsorption_energy_eV": {"r²SCAN+rVV10": -2.57, "rev-vdW-DF2": -2.1, "vdW-DF2": -1.25}, "agreement": "The 3 functionals agree on the sign. They span 1.32 eV, or 51% of r²SCAN+rVV10's value.", "lower_product_from_another_start": {"about": "So in r²SCAN+rVV10 the whole adsorbate is at best metastable. The barrier to this wasn't calculated and may be high, and other products may lie lower.", "binding": "It is split into C4H10AlO (bonded to the surface's Ru) and CH3 (bonded to the surface's Ru). Within the adsorbate 1 Al–C bond opened.", "energy_from_the_same_zero_eV": {"r²SCAN+rVV10": -3.15, "rev-vdW-DF2": -2.75, "vdW-DF2": -1.44}}, "log10_of_the_desorption_rate_per_s": {"about": "Only an estimate, which takes the binding energy for the barrier. Its prefactor of 1e16 per second is assumed, and could be off by two or three powers of ten. Each 0.1 eV of error in the energy is about another, and r²SCAN+rVV10 mostly binds too strongly, so the true rate is probably higher, and may lie outside the range. A reaction may come first.", "150 °C": {"r²SCAN+rVV10": -15, "range_over_the_functionals": [-15, 1]}, "300 °C": {"r²SCAN+rVV10": -7, "range_over_the_functionals": [-7, 5]}}, "in_r²SCAN+rVV10": {"geometry": {"about": "A bond here is a distance within 0.4 Å of the sum of two covalent radii, or 0.3 Å with H.", "binding": "Its Al is bonded to 3 Ru of the surface; its O is bonded to 1 Ru of the surface; 2 of its C are each bonded to 1 Ru of the surface.", "bonds_to_the_surface": {"adsorbate Al (which had bonds to 2 C and 1 O) to surface Ru": {"ang": [2.53, 2.55, 2.62], "bond_index_ICOBI": [0.28, 0.27, 0.22]}, "adsorbate O (which had bonds to 1 C and 1 Al) to surface Ru": {"ang": [2.19], "bond_index_ICOBI": [0.25]}, "adsorbate C (which had bonds to 1 Al and 3 H) to surface Ru": {"ang": [2.53, 2.54], "bond_index_ICOBI": [0.17, 0.17]}}, "height_of_its_lowest_Al_over_the_outermost_Ru_ang": 2.03, "its_most_changed_bonds_free_and_adsorbed_ang": {"Al–O": [[1.698, 1.765]], "Al–C": [[1.94, 1.999], [1.949, 2.0]], "C–H": [[1.092, 1.111], [1.102, 1.117], [1.094, 1.108], [1.091, 1.095]]}, "largest_move_in_the_slab_but_for_H_ang": {"Ru": 0.12}, "shortest_distance_to_its_periodic_images_ang": 4.49}, "parts_of_the_energy_eV": {"straining_the_slab": 0.25, "straining_the_adsorbate": 0.71, "between_its_periodic_images_without_the_slab": -0.01, "joining_the_two_in_those_shapes": -3.52}, "rVV10's_term_within_the_whole_eV": -0.84, "bader_charges_e": {"net_on_the_adsorbate's_atoms": 0.25, "at_its_closest_bonds_before_and_after": {"adsorbate Al (which had bonds to 2 C and 1 O)": [2.4, 2.4], "adsorbate O (which had bonds to 1 C and 1 Al)": [-1.43, -1.35], "adsorbate C (which had bonds to 1 Al and 3 H)": [-0.75, -0.75], "surface Ru": [-0.06, -0.19]}}, "dipole_of_the_free_adsorbate_debye": 0.88, "work_function_clean_and_covered_eV": [5.15, 3.87], "d_band_centre_of_the_clean_site_from_the_fermi_level_eV": {"Ru": -1.59}, "other_relaxed_structures": [{"binding": "Its Al is bonded to 3 Ru of the surface; its O is bonded to 1 Ru of the surface; 2 of its C are each bonded to 1 Ru of the surface.", "closest_bonds": ["adsorbate Al (which had bonds to 2 C and 1 O) to surface Ru, 2.49 Å", "adsorbate Al (which had bonds to 2 C and 1 O) to surface Ru, 2.52 Å"], "energy_from_the_same_zero_eV": -2.49}, {"binding": "Its Al is bonded to 3 Ru of the surface; 2 of its C are each bonded to 1 Ru of the surface; its O is bonded to 1 Ru of the surface.", "closest_bonds": ["adsorbate Al (which had bonds to 2 C and 1 O) to surface Ru, 2.45 Å", "adsorbate Al (which had bonds to 2 C and 1 O) to surface Ru, 2.51 Å"], "energy_from_the_same_zero_eV": -2.48}], "structure": {"about": "In Å, from the slab's nearest atom, with z along the outward normal.", "cell_ang": [[10.788, 0.0, 0.0], [-5.394, 9.343, 0.0], [0.0, 0.0, 30.0]], "adsorbate": ["Al 1.48 0.82 2.00", "C 1.31 2.73 2.57", "H 2.17 2.86 3.24", "H 0.37 2.77 3.12", "H 1.31 3.66 1.97", "C 3.15 -0.12 2.55", "H 3.92 -0.62 1.92", "H 2.81 -0.93 3.21", "H 3.71 0.63 3.11", "C -1.93 -0.41 3.61", "C -0.75 -1.06 2.91", "C 0.17 -1.84 3.82", "O -0.04 -0.06 2.19", "H -2.55 -1.17 4.10", "H -2.55 0.13 2.89", "H -1.57 0.30 4.36", "H -1.16 -1.77 2.15", "H 0.95 -2.34 3.23", "H 0.64 -1.18 4.55", "H -0.39 -2.60 4.35"], "nearest_atoms_of_the_slab": ["Ru 0.00 0.00 0.00", "Ru 2.85 0.01 0.04", "Ru -1.28 -2.31 -0.04", "Ru 1.43 2.46 0.05", "Ru 0.06 4.74 -0.05", "Ru 4.13 -2.32 -0.06", "Ru 5.50 0.06 -0.05", "Ru 2.80 4.74 -0.05", "Ru -2.64 0.06 -0.05", "Ru 1.43 -2.33 -0.05", "Ru -1.31 2.40 -0.05", "Ru -3.97 -2.29 -0.04", "Ru 4.16 2.41 -0.04", "Ru 0.08 -4.62 -0.04"]}}, "as_the_other_functionals_relaxed_it": {"rev-vdW-DF2": {"lattice_longer_by_percent": 0.5, "binding": "Its Al is bonded to 2 Ru of the surface; its O is bonded to 1 Ru of the surface; 2 of its C are each bonded to 1 Ru of the surface.", "bond_from_its_Al_to_Ru_ang": 2.54}, "vdW-DF2": {"lattice_longer_by_percent": 3.6, "binding": "Its O is bonded to 1 Ru of the surface; its Al is bonded to 2 Ru of the surface.", "bond_from_its_O_to_Ru_ang": 2.2}}, "orbital_levels_from_the_vacuum_eV": {"about": "An empty level within 1.2 eV of the vacuum is left out.", "r²SCAN+rVV10": {"free_adsorbate": {"highest_filled": -6.43}}}, "runs_below": "They are those on the slab with its adsorbate, and any that ran out of memory. The references' had like inputs, and are left out with their warnings. The first steps were stopped after six on purpose, which the DFT code can call a failure.", "run_times": ["run in the DFT code that needed more memory: 39 s on 8 vCPUs (AMD EPYC).", "relaxations with a learned potential, and not DFT (84 atoms): 28 s on one shared H100.", "search for poses with the learned potential PET-MAD-S 1.6.0 and D3 (84 atoms): 1,197 s on 16 vCPUs (AMD EPYC).", "r²SCAN+rVV10 first steps from several poses in the DFT code, 6 runs (84 atoms): 615 to 1,377 s each on 8 vCPUs (AMD EPYC).", "r²SCAN+rVV10 relaxation, 9 runs (84 atoms): 164 to 1,697 s each on 8 vCPUs (AMD EPYC).", "r²SCAN+rVV10 single point, 4 runs (84 atoms): 380 to 739 s each on 8 vCPUs (AMD EPYC).", "rev-vdW-DF2 relaxation, 2 runs (84 atoms): 317 to 657 s each on 8 vCPUs (AMD EPYC, Intel Xeon).", "rev-vdW-DF2 single point, 2 runs (84 atoms): 161 to 169 s each on 8 vCPUs (AMD EPYC).", "vdW-DF2 relaxation, 2 runs (84 atoms): 981 to 1,090 s each on 8 vCPUs (AMD EPYC).", "vdW-DF2 single point, 2 runs (84 atoms): 94 to 97 s each on 16 vCPUs (AMD EPYC)."]}